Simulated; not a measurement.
{"formula": "Li5SbO5", "space_group": "C2/m", "property": "dielectric response", "method": {"name": "r²SCAN perturbation theory, at 0 K", "program": "dft", "known_error": "In our tests against measurements, in r²SCAN, electronic permittivities of main-group and closed-shell compounds were typically 4% too high (65 crystals), and static ones under 20 were 4% off (85, mostly measured at room temperature)."}, "notes": ["The indices and the reflectance, at normal incidence, hold well below the gap and above the vibrations, and the polarisability is by Clausius and Mossotti's relation. A single permittivity is a mean over directions, and the single index and the reflectance follow from the mean electronic permittivity. The principal indices are listed lowest first, and the birefringence is their spread.", "Tensors have x along a and y in the plane of a and b, and a Born tensor is that of the atom at its site's listed position, with a row for each direction of the field. An element's sites are numbered in the structure's order.", "The listed frequencies are harmonic, at Γ and transverse, with each degenerate set given once. Stability away from Γ wasn't calculated.", "The values leave out spin–orbit coupling.", "The remaining notes are on the crystal's structure and ground state.", "The gap in r²SCAN is typically 20 to 30% too narrow, by our tests."], "structure": {"cell": {"a": 9.676, "b": 4.006, "c": 5.794, "beta": 108.88}, "sites": [["Li", "2a", 0, 0, 0], ["Li", "4i", 0.2867, 0, 0.1555], ["Li", "4i", 0.3108, 0, 0.6401], ["Sb", "2c", 0, 0, 0.5], ["O", "2d", 0, 0.5, 0.5], ["O", "4i", 0.1446, 0, 0.3264], ["O", "4i", 0.1571, 0, 0.8174]], "relaxed_in": "r²SCAN", "starting_structure": "a measured one from the Crystallography Open Database"}, "values": {"static_permittivity": 10.9, "electronic_permittivity": 3.04, "ionic_permittivity": 7.88, "refractive_index": 1.74, "principal_refractive_indices": [1.728, 1.739, 1.766], "birefringence": 0.038, "reflectance_below_the_gap": 0.074, "electronic_polarisability_Å3_per_formula_unit": 10.3, "static_permittivity_tensor": [[12.9, 0, 0.47], [0, 10.5, 0], [0.47, 0, 9.35]], "electronic_permittivity_tensor": [[3.02, 0, 0.01], [0, 3.12, 0], [0.01, 0, 2.99]], "born_charges_e": [{"site": "Li1", "mean": 1.01, "tensor": [[1.0, 0, -0.16], [0, 0.69, 0], [-0.12, 0, 1.34]]}, {"site": "Li2", "mean": 1.08, "tensor": [[1.01, 0, 0.06], [0, 1.01, 0], [0.07, 0, 1.21]]}, {"site": "Li3", "mean": 0.98, "tensor": [[1.14, 0, -0.01], [0, 1.06, 0], [-0.05, 0, 0.75]]}, {"site": "Sb", "mean": 4.42, "tensor": [[4.17, 0, 0.13], [0, 5.3, 0], [0.1, 0, 3.8]]}, {"site": "O1", "mean": -2.14, "tensor": [[-1.54, 0, -0.09], [0, -3.69, 0], [-0.07, 0, -1.19]]}, {"site": "O2", "mean": -1.83, "tensor": [[-2.21, 0, 0.29], [0, -1.6, 0], [0.29, 0, -1.68]]}, {"site": "O3", "mean": -1.88, "tensor": [[-1.76, 0, -0.28], [0, -1.61, 0], [-0.26, 0, -2.26]]}], "infrared_active_frequencies_cm-1": [186, 219, 234, 254, 291, 299, 317, 322, 341, 355, 401, 468, 485, 495, 561, 614, 661, 698], "permittivity_that_each_adds": [1.36, 0.72, 0.19, 0.68, 0.0, 0.01, 0.71, 0.07, 0.74, 1.87, 0.13, 0.35, 0.19, 0.06, 0.1, 0.3, 0.19, 0.2], "other_optical_frequencies_cm-1": [241, 323, 333, 364, 388, 397, 419, 446, 485, 503, 574, 699], "highest_polar_longitudinal_frequency_cm-1": 817}, "ground_state": {"method": "r²SCAN", "program": "dft", "energy_above_hull_meV_per_atom": 0, "magnetic_order": "none"}, "notes_on_the_results": {"notes": ["Of the 7.88 that the ions add to the mean permittivity, 1.87 comes from the vibration at 355 cm⁻¹ (kinetic energy 51% Li and 46% O), 1.36 from that at 186 cm⁻¹ (62% O and 38% Li) and 0.74 from that at 341 cm⁻¹ (65% Li and 34% O). The polar vibrations' mean frequency, weighted by what each adds and taken over inverse squares, is 276 cm⁻¹.", "The lowest optical vibration's kinetic energy is 62% O and 38% Li, and the highest one's 97% O.", "The structure's symmetry forbids piezoelectricity."]}, "run_times": {"this_property": ["r²SCAN DFPT Γ-point phonons, permittivity and Born charges with their ground state (11 atoms, 100 k-points, further k-points of its own for the field's response): 15 s on 16 vCPUs (AMD EPYC)."]}}